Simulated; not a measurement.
{"formula": "WMo2Se2S4", "space_group": "P3m1", "property": "quasiparticle band gap", "method": {"name": "G₀W₀ from r²SCAN, without phonons or spin–orbit coupling, but for the values that name the coupling", "program": "dft", "known_error": "In our tests on nine chalcogenides, nitrides and silicides of early transition metals, G₀W₀ from r²SCAN missed the measured gap by 0.15 eV on average, and was usually too wide."}, "notes": ["For the gap with spin–orbit coupling, each band edge is moved as the coupling moves it in r²SCAN.", "The DFT code gives the quasiparticle levels, and our own scripts extrapolate them in plane waves and k-points and interpolate them onto a denser mesh of k-points."], "values": {"band_gap_eV": 1.22, "gap_type": "indirect, but nearly direct", "valence_top_at": "A", "conduction_bottom_at": "H", "least_direct_gap_eV": 1.29, "least_direct_gap_at": "H", "numerical_error_eV": 0.07, "quasiparticle_weight_at_valence_top": 0.75, "quasiparticle_weight_at_conduction_bottom": 0.74, "gap_between_the_same_states_in_r²SCAN_eV": 0.81, "gap_between_the_same_states_with_bare_exchange_eV": 5.6, "band_gap_with_spin_orbit_eV": 1.21, "gap_type_with_spin_orbit": "direct, or nearly so", "valence_top_with_spin_orbit_at": "H", "least_direct_gap_with_spin_orbit_eV": 1.21}, "structure": {"cell": {"a": 3.212, "c": 19.619}, "sites": [["W", "1a", 0, 0, 0], ["Mo", "1a", 0, 0, 0.3461], ["Mo", "1b", "1/3", "2/3", 0.6725], ["Se", "1a", 0, 0, 0.5864], ["Se", "1a", 0, 0, 0.7587], ["S", "1b", "1/3", "2/3", 0.0789], ["S", "1b", "1/3", "2/3", 0.2674], ["S", "1b", "1/3", "2/3", 0.4248], ["S", "1b", "1/3", "2/3", 0.921]], "relaxed_in": "r²SCAN+rVV10", "starting_structure": "a calculated one from the Alexandria database"}, "ground_state": {"method": "r²SCAN+rVV10", "program": "dft", "energy_above_hull_meV_per_atom": 20, "band_gap_eV": 0.81, "band_gap_with_spin_orbit_eV": 0.79, "magnetic_order": "none"}, "notes_on_the_results": {"notes": ["G₀W₀ starts from r²SCAN without rVV10, whose gap on this structure is 0.81 eV.", "On 98 k-points, with the screening and the empty bands cut off at 100 eV, G₀W₀'s gap is an unconverged 1.29 eV. Extrapolating the mesh, from 36 and 98 points, changes that by −0.01 eV. Extrapolating the basis, by runs with harder PAW files and cutoffs of up to 260 eV on a coarser mesh, and by a remainder that is fitted to higher cutoffs in small cells, changes it by −0.06 eV. An edge lies between the mesh's points, where the correction is interpolated. The numerical error is about ±0.07 eV, mostly from the basis.", "Spin–orbit coupling changes r²SCAN's gap by under 0.02 eV."]}, "run_times": {"this_property": ["G₀W₀@r²SCAN quasiparticle energies with their ground state, 4 runs (9 atoms): from 20 s (9 k-points, 447 bands, 100 eV screening cutoff) to 75 s (9 k-points, 900 bands, 165 eV screening cutoff) on 4 vCPUs (Intel Xeon), summing to 3.0 min.", "G₀W₀@r²SCAN quasiparticle energies with their ground state, 2 runs (9 atoms): 23 s (98 k-points, 447 bands, 100 eV screening cutoff) and 39 s (9 k-points, 1,725 bands, 260 eV screening cutoff) on 16 vCPUs (AMD EPYC).", "r²SCAN+rVV10 single point with band energies, 2 runs (9 atoms, 200 k-points): 14 s (bands at 1 k-point) and 18 s (bands at 18 k-points) on 4 vCPUs (Intel Xeon).", "r²SCAN single point, 2 runs (9 atoms): 10 s (98 k-points) and 17 s (288 k-points) on 4 vCPUs (AMD EPYC).", "r²SCAN single point with band energies (9 atoms, 200 k-points, bands at 122 k-points): 13 s on 16 vCPUs (AMD EPYC).", "r²SCAN single point with band energies, 2 runs (9 atoms, 200 k-points): 15 s (bands at 9 k-points) and 26 s (bands at 50 k-points) on 4 vCPUs (AMD EPYC).", "r²SCAN+SOC single point with band energies (9 atoms, 144 k-points, with a search for the band edges over many further k-points): 21 s on 16 vCPUs (AMD EPYC).", "r²SCAN single point with band energies (9 atoms, 200 k-points, bands at 1 k-point): 16 s on 4 vCPUs (Intel Xeon).", "Together these used 46 vCPU-minutes."]}}